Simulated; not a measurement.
{"formula": "SeF", "space_group": "P1", "property": "refractive index and optical absorption", "method": {"name": "r²SCAN+rVV10 by independent particles, moved to HSE06's gap, without excitons, local fields, phonons or spin–orbit coupling", "program": "dft", "known_error": "In our tests on 54 crystals with direct gaps over 1.2 eV, it missed the refractive index measured below the gap by 3% on average, while Abbe numbers were about a quarter too high, and absorption near the edge was often only half the measured."}, "notes": ["Local fields would lower the index and the absorption most for light polarised perpendicular to its chains.", "The onsets share the error of HSE06's gap. In our tests on 150 semiconductors to which it gave 1 to 4 eV, HSE06 missed the measured gap by 0.3 eV on average, and was up to about 1 eV too narrow in ionic ones.", "Coordinates of k are in the reciprocal axes of the conventional cell.", "The remaining notes are on the crystal's structure and ground state.", "The gap of a halide in r²SCAN+rVV10 is typically 25 to 35% too narrow, by our tests."], "caution": "Some of these results are doubtful; see the notes after them.", "values": {"refractive_index_at_long_wavelengths": 2.19, "electronic_permittivity": 4.78, "refractive_index_at_589_nm": 2.38, "refractive_index_at_589_nm_by_polarisation": {"at 28° from c": 2.07, "at 23° from b": 2.3, "nearly perpendicular to the bc plane": 2.73}, "birefringence_at_long_wavelengths": 0.475, "birefringence_at_589_nm": 0.654, "abbe_number": null, "onset_of_direct_absorption_at_1_per_μm_eV": 2.65, "onset_above_band_gap_eV": 0.08, "onset_of_direct_absorption_at_10_per_μm_eV": 3.11, "direct_absorption_at_589_nm_per_μm": 0, "efficiency_of_an_ideal_solar_cell_0.5_μm_thick_by_direct_absorption_percent": 9.2}, "structure": {"cell": {"a": 4.84, "b": 4.476, "c": 8.126, "alpha": 85.95, "beta": 69.21, "gamma": 83.68}, "sites": [["Se", "1a", 0, 0, 0], ["Se", "1a", 0.3044, 0.6452, 0.4569], ["Se", "1a", 0.4995, 0.6561, 0.6843], ["Se", "1a", 0.8798, 0.9794, 0.5654], ["F", "1a", -0.0437, 0.36, 0.8847], ["F", "1a", 0.3178, 0.1296, 0.0058], ["F", "1a", 0.7604, 0.1733, 0.1858], ["F", "1a", 1.0683, 0.7006, 0.1444]], "relaxed_in": "r²SCAN+rVV10", "starting_structure": "a calculated one from the Alexandria database"}, "ground_state": {"method": "r²SCAN+rVV10", "program": "dft", "energy_above_hull_meV_per_atom": 33, "magnetic_order": "none"}, "notes_on_the_results": {"notes": ["Every transition is moved up by 0.65 eV, which makes the least direct gap 2.65 eV, as in HSE06. The band gap in HSE06 is 2.57 eV, and without phonons nothing is absorbed between the two.", "The transition across r²SCAN+rVV10's least direct gap, at a point near k = (0.42, −0.36, 0.48), is weak: its Kane energy 2|p|²/m is 0.46 eV, as a mean over polarisations. The first transition at that point whose mean Kane energy is 1 eV or more lies 0.81 eV higher.", "Some polarisation reaches 1 per μm at 2.65 eV, and at 2.74 eV all of them do, a spread of 0.09 eV. The first polarisation lies at 31° from b and the last nearly perpendicular to the ab plane, 86° apart.", "Up to 10 eV, the mean ε₂, smoothed, has 5 peaks, of which the lowest in energy and the most prominent are 5.1 at 3.4 eV, 5.1 at 4.2 eV, 4.1 at 7.4 eV and 4.8 at 9.2 eV.", "The mean index rises by 0.2516 from 656 to 486 nm, for an Abbe number of 5.5, which doesn't count, since the crystal absorbs at or near those wavelengths.", "Sunlight (AM1.5G) offers 5.3 mA/cm² above the band gap of 2.57 eV, of which a film 500 nm thick on a mirror, with no reflection at its front, absorbs 4.4 by direct transitions. With only the radiative loss of a perfect absorber with that gap, a film's efficiency would be 9.2%.", "Spin–orbit coupling, which is left out, narrows the least direct gap by 0.13 eV, and may move the onsets by as much.", "The remaining notes are on the crystal's structure and ground state.", "The crystal's relaxation moved far from the starting structure."]}, "run_times": {"this_property": ["HSE06 single point with band energies (8 atoms, 75 k-points, bands at 11 k-points): 33 s on 16 vCPUs (AMD EPYC).", "r²SCAN+rVV10 single point with independent-particle optics, 2 runs (8 atoms, 108 k-points): 41 s (1 k-point for the optics, 14 empty bands) and 8.6 min (32 empty bands) on 4 vCPUs (AMD EPYC).", "Together these used 46 vCPU-minutes."]}}